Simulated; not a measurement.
{"material": "amorphous Ge₃₇As₃₀S₃₃", "family": "infrared chalcogenide glasses", "design": {"base": "S", "second": "Ge", "second_percent": 37, "third": "As", "third_percent": 30, "fourth": null, "fourth_percent": 0}, "nominal_atomic_percent": {"As": 30.0, "Ge": 37.0, "S": 33.0}, "method": "One cell of this glass, which learned potentials quenched from the melt and DFT then relaxed. One cell's values scatter about the glass's. The melts were cooled under a load, which was chosen to bring six trial glasses near their measured densities. So fast a quench leaves more disorder than a real glass has, and the composition may really crystallise or unmix. VASP then calculated the cells in r²SCAN+rVV10 at one k-point, without spin. A cell counts as relaxed if no force is over 0.15 eV/Å. A learned potential proposes how the ions follow a strain or a field, and directions in which it slides are pinned. That can leave one cell's modulus a fifth too high. The moduli are Voigt's averages, an upper bound. Neighbours are counted within 0.4 Å of the sum of their covalent radii but not across four-membered rings, and their means are over the atoms. The mean bond length averages each kind of bond's median. The formation energy is from the elements' crystals and molecules, whose runs had their own cutoff and k-meshes, with no correction. The electrons' responses are plain r²SCAN's. The spectrum is of independent electrons on a finer mesh, with the empty bands raised by HSE06's shift. Tauc's line is fitted where α is 100,000 to 400,000 per cm. The index is at 1550 nm, from that spectrum alone. The index leaves out the defects' absorption, below the Tauc gap or under 0.25 eV in r²SCAN. A nearly gapless cell's index can be a fifth from the others'.", "check_against_measurements": {"summary": "Against measurements on chalcogenide films and glasses, this method's mean error, and its root-mean-square error in a change, were: density 3% low and 4% (32 cases, and 1 with no value); Young's modulus 14% low and 20% (32 cases); index 7% high and 11% (18 cases); dielectric constant κ 4% high and 24% (8 cases, and 2 with no value); Tauc gap 22% low and 29% (27 cases). Over amorphous materials of all sorts, they were 1% high and 2% for 50 bond lengths, and 1% high and 13% for 53 coordination numbers. Between like materials the Tauc gap did no better than predicting no change. There were too few cases to judge dielectric constant κ. No formation energy or thermal conductivity was compared.", "properties": {"density": {"bar": "met", "least_change_taken_as_resolved": "10%"}, "Young's modulus": {"bar": "missed, with an error in a change of 20%, against a bar of 13% and 44% for predicting no change", "least_change_taken_as_resolved": "22%"}, "refractive index": {"bar": "missed, with an error in a change of 11%, against a bar of 3.5% and 22% for predicting no change", "least_change_taken_as_resolved": "13%"}, "mean bond length": {"bar": "missed, with an error in a change of 2.7% among films, against a bar of 2% and 22% for predicting no change", "least_change_taken_as_resolved": "4%"}, "mean coordination number": {"bar": "missed, with an error in a change of 13% (15% among films), against a bar of 10% and 69% for predicting no change", "least_change_taken_as_resolved": "17%"}}, "failed": {"Tauc gap, between like materials": "an error in a change of 29%, against a bar of 9% and 24% for predicting no change"}}, "atoms_in_the_cell": {"As": 30, "Ge": 37, "S": 33}, "density_g_per_cm3": 4.113, "youngs_modulus_gpa": 37.675, "mean_coordination": 3.04, "mean_bond_length_angstrom": 2.393, "formation_energy_ev_per_atom": -0.072, "bulk_modulus_gpa": 24.639, "shear_modulus_gpa": 15.129, "failures": [], "structure_from_the_learned_potential": {"cubic_cell_side_angstrom": 13.356, "positions_angstrom": {"As": [[8.66, 8.257, 11.899], [7.667, 6.048, 12.162], [10.807, 6.533, 5.412], [2.818, 2.071, 5.265], [1.282, 0.237, 5.44], [13.011, 6.77, 6.574], [11.459, 5.144, 12.69], [12.307, 9.19, 6.624], [9.988, 12.787, 10.131], [2.179, 1.33, 1.124], [6.067, 8.842, 1.581], [8.306, 1.724, 4.72], [0.333, 1.177, 11.438], [9.199, 4.613, 0.247], [11.973, 2.288, 10.06], [3.096, 5.51, 10.552], [6.194, 2.588, 5.67], [9.967, 8.339, 6.824], [8.725, 9.809, 5.274], [3.212, 3.325, 11.735], [0.157, 4.186, 10.029], [12.793, 7.947, 10.338], [7.083, 6.538, 4.542], [4.006, 7.563, 11.63], [9.18, 3.062, 11.668], [9.724, 10.519, 9.267], [8.463, 12.487, 12.098], [7.052, 5.208, 9.224], [6.985, 7.517, 8.432], [1.082, 2.986, 12.968]], "Ge": [[6.008, 4.407, 4.017], [6.763, 3.927, 1.682], [4.992, 8.517, 9.536], [3.758, 4.959, 3.179], [6.864, 0.702, 11.076], [12.686, 1.437, 4.492], [0.006, 11.359, 1.973], [12.367, 6.508, 1.121], [10.438, 9.857, 3.51], [1.29, 7.742, 3.0], [4.365, 1.758, 0.034], [12.346, 6.052, 8.842], [10.624, 13.277, 4.398], [2.252, 2.917, 3.026], [7.65, 0.327, 2.638], [8.497, 8.768, 0.968], [5.201, 12.397, 8.738], [5.679, 7.039, 6.462], [1.822, 11.813, 3.76], [3.039, 1.596, 9.795], [8.815, 5.045, 5.496], [8.18, 0.627, 8.927], [1.066, 8.252, 12.562], [7.622, 3.823, 7.265], [12.069, 0.164, 12.948], [1.039, 3.929, 5.851], [5.707, 6.947, 0.007], [3.477, 9.94, 6.634], [11.196, 7.484, 3.111], [10.759, 7.063, 11.338], [3.439, 10.844, 0.921], [9.343, 11.466, 7.013], [13.35, 1.339, 8.043], [12.156, 9.906, 8.994], [9.748, 0.998, 12.955], [4.719, 4.725, 8.868], [0.639, 10.661, 11.768]], "S": [[9.16, 2.459, 8.141], [5.707, 1.851, 1.877], [12.339, 8.592, 0.362], [5.826, 10.535, 9.932], [9.38, 1.526, 1.697], [6.938, 2.775, 11.883], [5.498, 10.439, 0.077], [12.076, 11.27, 4.013], [9.357, 3.588, 3.888], [10.171, 5.868, 9.406], [9.151, 6.983, 2.185], [5.312, 9.143, 5.706], [10.996, 12.908, 6.705], [4.893, 2.499, 8.747], [1.806, 9.919, 5.141], [3.125, 6.856, 4.074], [12.754, 0.245, 1.721], [4.672, 5.116, 0.972], [4.809, 0.142, 11.833], [12.349, 2.75, 6.411], [9.462, 10.661, 1.662], [1.566, 3.274, 8.452], [1.108, 5.932, 1.473], [2.163, 12.042, 12.831], [3.877, 11.984, 2.787], [2.987, 8.696, 8.442], [0.464, 11.328, 9.559], [3.734, 12.083, 7.049], [7.386, 12.726, 7.214], [2.594, 8.803, 1.187], [0.009, 3.344, 3.352], [11.911, 11.344, 12.475], [4.009, 5.55, 6.891]]}}, "structure_relaxed_by_dft": {"cubic_cell_side_angstrom": 13.424, "positions_angstrom": {"As": [[8.598, 8.259, 11.959], [7.679, 6.001, 12.178], [10.767, 6.605, 5.48], [2.79, 2.11, 5.298], [1.242, 0.282, 5.506], [13.006, 6.841, 6.573], [11.577, 5.273, 12.781], [12.321, 9.269, 6.666], [10.093, 12.888, 10.207], [2.495, 1.489, 0.983], [6.035, 8.787, 1.588], [8.392, 1.763, 4.677], [0.269, 1.256, 11.572], [9.362, 4.493, 0.03], [11.901, 2.395, 10.27], [3.026, 5.568, 10.46], [6.302, 2.607, 5.69], [9.955, 8.437, 6.881], [8.741, 9.925, 5.329], [3.199, 3.426, 11.684], [0.061, 4.322, 10.143], [12.762, 8.037, 10.403], [7.082, 6.586, 4.568], [3.988, 7.527, 11.697], [9.628, 2.886, 11.533], [9.76, 10.628, 9.311], [8.567, 12.554, 12.136], [7.038, 5.154, 9.309], [7.003, 7.491, 8.518], [1.159, 3.076, 13.062]], "Ge": [[6.053, 4.418, 4.028], [6.881, 3.884, 1.729], [5.022, 8.519, 9.647], [3.79, 4.996, 3.232], [6.905, 0.756, 11.205], [12.708, 1.381, 4.408], [0.086, 11.308, 2.029], [12.429, 6.593, 1.221], [10.438, 9.872, 3.521], [1.344, 7.841, 3.013], [4.755, 1.942, 13.246], [12.333, 6.134, 8.889], [10.62, 13.298, 4.361], [2.318, 2.917, 3.014], [7.628, 0.412, 2.591], [8.449, 8.741, 0.968], [5.307, 12.438, 8.865], [5.72, 7.098, 6.516], [1.814, 11.799, 3.889], [2.879, 1.728, 9.778], [8.813, 5.086, 5.544], [8.272, 0.715, 9.02], [1.04, 8.253, 12.566], [7.684, 3.838, 7.318], [12.208, 0.148, 13.148], [0.946, 3.993, 5.672], [5.707, 6.886, 0.006], [3.514, 10.001, 6.788], [11.06, 7.476, 3.135], [10.731, 7.138, 11.402], [3.444, 10.837, 0.933], [9.391, 11.604, 7.058], [13.303, 1.348, 7.972], [12.2, 9.993, 9.034], [9.884, 0.96, 13.071], [4.701, 4.736, 8.838], [0.672, 10.687, 11.849]], "S": [[9.302, 2.463, 8.057], [5.73, 1.833, 1.995], [12.484, 8.664, 0.421], [5.881, 10.544, 10.035], [9.406, 1.634, 1.689], [6.739, 2.782, 12.154], [5.531, 10.444, 0.12], [12.122, 11.247, 3.971], [9.487, 3.688, 3.933], [10.161, 5.94, 9.481], [9.134, 6.88, 2.075], [5.371, 9.243, 5.854], [11.08, 12.981, 6.666], [4.754, 2.507, 8.666], [1.847, 9.931, 5.29], [3.257, 6.978, 4.027], [13.173, 0.209, 1.756], [4.725, 5.055, 1.0], [4.876, 0.086, 11.914], [12.391, 2.774, 6.328], [9.489, 10.615, 1.63], [1.363, 3.322, 8.523], [1.074, 5.949, 1.606], [2.251, 12.026, 12.827], [3.846, 11.968, 2.839], [3.014, 8.734, 8.58], [0.468, 11.366, 9.642], [3.761, 12.15, 7.219], [7.461, 12.844, 7.294], [2.665, 8.765, 1.148], [0.021, 3.302, 3.303], [12.042, 11.411, 12.615], [4.025, 5.623, 6.864]]}}, "run_times": ["melt and quench on a learned NEP in LAMMPS, and an anneal on PET-MAD-S 1.6, 6 runs (100 atoms): 981 to 1,513 s each on 4 vCPUs (Intel Xeon).", "r²SCAN+rVV10 relaxation in VASP, 6 runs (100 atoms): 292 to 1,403 s each on 16 vCPUs (AMD EPYC, Intel Xeon).", "r²SCAN response to a field in VASP, 4 runs (100 atoms): 2,047 to 2,653 s each on 16 vCPUs (AMD EPYC).", "r²SCAN+rVV10 force constants in VASP, 4 runs (100 atoms): 372 to 777 s each on 16 vCPUs (AMD EPYC, Intel Xeon).", "r²SCAN+rVV10 elastic constants in VASP, 6 runs (100 atoms): 642 to 2,442 s each on 16 vCPUs (AMD EPYC).", "HSE06 levels in VASP, 4 runs (100 atoms): 143 to 201 s each on 16 vCPUs (AMD EPYC).", "r²SCAN optical spectrum in VASP, 4 runs (100 atoms): 435 to 1,002 s each on 16 vCPUs (AMD EPYC)."]}